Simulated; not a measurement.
{"formula": "KPuP2S7", "space_group": "P2_1/c", "property": "dielectric response", "method": {"name": "r²SCAN finite displacements for the vibrations and the Born charges, by forces and Berry phases, and PBEsol+U (U = 4 eV on Pu) perturbation theory for the electronic permittivity, at 0 K, in its magnetic order", "program": "dft", "known_error": "In our tests on magnetic insulators, nearly all with a U, PBEsol's electronic permittivity on its own structures was typically 17% above the measured one (17 crystals, whose mean errors ran from 5 to 40%), and in CrN, where it stood in as it does here, both permittivities were about 35% above those of one measured film."}, "notes": ["The indices and the reflectance, at normal incidence, hold well below the gap and above the vibrations, and the polarisability is by Clausius and Mossotti's relation. A single permittivity is a mean over directions, and the single index and the reflectance follow from the mean electronic permittivity. The principal indices are listed lowest first, and the birefringence is their spread.", "Tensors have x along a and y in the plane of a and b, and a Born tensor is that of the atom at its site's listed position, with a row for each direction of the field. An element's sites are numbered in the structure's order.", "The listed frequencies are harmonic, at Γ and transverse, with each degenerate set given once. Stability away from Γ wasn't calculated.", "The values leave out spin–orbit coupling.", "The remaining notes are on the crystal's structure and ground state.", "A partly filled 5f shell has several states in r²SCAN, and a calculation can end in one that is up to 0.1 eV per atom above the lowest, with another gap and another ranking of the magnetic orders.", "r²SCAN puts the filled 5f levels of plutonium too high and the empty ones too low, so the real gap may be much wider than r²SCAN's.", "With spin–orbit coupling a gap in r²SCAN is usually too narrow, so it needn't be nearer the real one than the gap without.", "r²SCAN can choose the wrong magnetic order, or give one to a crystal that really has none."], "caution": "Some of these results are doubtful; see the notes after them.", "structure": {"cell": {"a": 9.789, "b": 12.351, "c": 9.064, "beta": 90.4}, "sites": [["K", "4e", 0.1003, 0.1938, 0.1317], ["Pu", "4e", 0.3591, 0.6408, 0.6099], ["P", "4e", 0.2269, 0.6014, 0.9784], ["P", "4e", 0.3117, 0.0385, 0.804], ["S", "4e", 0.132, 0.7084, 0.1105], ["S", "4e", 0.1344, 0.5554, 0.7901], ["S", "4e", 0.1642, 0.5222, 0.4337], ["S", "4e", 0.2483, 0.0537, 0.5802], ["S", "4e", 0.3497, 0.1957, 0.8526], ["S", "4e", 0.4114, 0.6664, 0.929], ["S", "4e", 0.4796, 0.5571, 0.3227]], "relaxed_in": "r²SCAN", "starting_structure": "a measured one from the Crystallography Open Database"}, "values": {"static_permittivity": 8.63, "electronic_permittivity": 5.05, "ionic_permittivity": 3.58, "refractive_index": 2.25, "principal_refractive_indices": [2.106, 2.224, 2.402], "birefringence": 0.297, "reflectance_below_the_gap": 0.148, "electronic_polarisability_Å3_per_formula_unit": 37.6, "static_permittivity_tensor": [[7.88, 0, 0.11], [0, 8.2, 0], [0.11, 0, 9.81]], "electronic_permittivity_tensor": [[4.44, 0, 0.1], [0, 4.94, 0], [0.1, 0, 5.76]], "born_charges_e": [{"site": "K", "mean": 1.43, "tensor": [[1.73, -0.12, -0.03], [0.05, 1.41, 0.08], [-0.09, -0.02, 1.15]]}, {"site": "Pu", "mean": 3.17, "tensor": [[2.67, -0.55, 0.1], [-1.02, 3.06, 0.28], [0.18, -0.1, 3.77]]}, {"site": "P1", "mean": 2.6, "tensor": [[1.51, -0.02, 0.02], [0.2, 2.91, 0.16], [0.05, -0.67, 3.39]]}, {"site": "P2", "mean": 2.54, "tensor": [[2.11, 0.63, -0.02], [0.7, 2.36, 0.38], [-0.03, -0.94, 3.14]]}, {"site": "S1", "mean": -1.37, "tensor": [[-1.28, 0.07, 0.27], [-0.06, -1.62, -0.4], [0.3, -0.28, -1.2]]}, {"site": "S2", "mean": -1.5, "tensor": [[-0.93, -0.19, -0.23], [-0.17, -1.08, -0.06], [-0.22, 0.16, -2.49]]}, {"site": "S3", "mean": -1.38, "tensor": [[-1.4, 0.22, 0.26], [0.27, -1.03, -0.46], [0.29, -0.75, -1.7]]}, {"site": "S4", "mean": -1.31, "tensor": [[-0.48, 0.03, -0.18], [0, -1.48, -0.43], [-0.24, -0.26, -1.97]]}, {"site": "S5", "mean": -1.5, "tensor": [[-1.49, -0.27, -0.18], [-0.46, -1.84, -0.39], [-0.21, -0.15, -1.16]]}, {"site": "S6", "mean": -1.36, "tensor": [[-0.91, -0.35, 0.12], [-0.47, -1.37, -0.41], [0.12, -0.27, -1.81]]}, {"site": "S7", "mean": -1.32, "tensor": [[-1.52, 0.11, -0.11], [0.27, -1.32, -0.18], [-0.14, -0.42, -1.12]]}], "infrared_active_frequencies_cm-1": [32, 46, 53, 62, 67, 73, 76, 76, 89, 90, 94, 98, 100, 104, 108, 115, 116, 120, 127, 129, 130, 138, 139, 146, 152, 160, 166, 169, 171, 172, 174, 195, 201, 204, 208, 242, 244, 247, 251, 259, 265, 267, 271, 272, 282, 300, 303, 397, 399, 407, 408, 464, 464, 531, 533, 575, 576, 584, 589, 591, 596, 621, 621], "permittivity_that_each_adds": [0.01, 0.0, 0.01, 0.15, 0.08, 0.02, 0.04, 0.07, 0.49, 0.09, 0.14, 0.0, 0.32, 0.03, 0.0, 0.33, 0.49, 0.0, 0.04, 0.08, 0.08, 0.03, 0.0, 0.03, 0.04, 0.0, 0.0, 0.0, 0.02, 0.05, 0.0, 0.0, 0.0, 0.03, 0.0, 0.04, 0.0, 0.02, 0.19, 0.03, 0.02, 0.01, 0.06, 0.01, 0.01, 0.01, 0.0, 0.02, 0.06, 0.0, 0.0, 0.04, 0.13, 0.0, 0.0, 0.0, 0.01, 0.0, 0.08, 0.05, 0.01, 0.05, 0.03], "other_optical_frequencies_cm-1": [43, 48, 51, 52, 62, 63, 69, 72, 77, 79, 86, 86, 93, 98, 98, 101, 105, 109, 110, 115, 126, 127, 131, 134, 136, 136, 149, 157, 166, 167, 170, 170, 174, 175, 190, 201, 212, 214, 244, 250, 251, 252, 258, 259, 267, 271, 272, 283, 299, 301, 397, 397, 406, 408, 461, 465, 528, 529, 575, 581, 584, 585, 595, 601, 611, 621], "highest_polar_longitudinal_frequency_cm-1": 631}, "ground_state": {"method": "r²SCAN", "program": "dft", "energy_above_hull_meV_per_atom": 0, "magnetic_order": "ferromagnetic", "kind_of_order_is_decided_in_this_method": false}, "notes_on_the_results": {"notes": ["Perturbation theory here doesn't take r²SCAN with spin, so the electronic permittivity is PBEsol+U's, on the same structure. HSE06 gave no electronic permittivity. One of its runs stopped before its end. So PBEsol stood in for HSE06, with a U of 4 eV on Pu. In our tests PBEsol+U's value was 8 to 34% above HSE06's in seven magnets, and 81% in one with a narrow gap, so it doesn't compare well with another crystal's in HSE06.", "Of the 3.58 that the ions add to the mean permittivity, 0.49 comes from the vibration at 116 cm⁻¹ (kinetic energy 48% S, 25% Pu, 16% K and 11% P), 0.49 from that at 89 cm⁻¹ (58% K and 34% S) and 0.33 from that at 115 cm⁻¹ (69% S, 12% Pu and 11% K). The lowest vibration that adds 0.1 or more is at 62 cm⁻¹ (65% K, 20% S and 14% Pu), and adds 0.15. The polar vibrations' mean frequency, weighted by what each adds and taken over inverse squares, is 110 cm⁻¹. That leaves out those under 62 cm⁻¹, which together add only 0.02.", "The lowest optical vibration's kinetic energy is 50% S and 37% Pu, and the highest one's 64% P and 36% S.", "With so narrow a gap the electronic permittivity can be far off.", "The structure's symmetry forbids piezoelectricity.", "For comparison, the crystal was relaxed again and calculated wholly in PBEsol, with a U of 4 eV on Pu. Its volume there is 3.3% smaller. Its gap on the k-mesh is then 2.25 eV. That gives a mean electronic permittivity of 5.27 and a static one of 8.82, with the lowest vibration at 32 cm⁻¹. That relaxation, and any run in PBEsol with phonons or Berry phases, count in this record's times, but not in its values.", "The remaining notes are on the crystal's structure and ground state.", "The ground state's moments on plutonium are the spins alone, without the orbital moments that spin–orbit coupling brings. The real moments on plutonium, and their order, may be quite different, or they may vanish.", "The magnetic order is undecided, since the lowest states are too close to rank with confidence.", "The ground state's band edges weren't searched for again with spin–orbit coupling, so its gap with that may be too wide."]}, "run_times": {"this_property": ["r²SCAN finite-difference Γ-point phonons with their ground state (44 atoms, 24 k-points, spin-polarised): 3.5 h on 16 vCPUs (Intel Xeon).", "r²SCAN single point with Berry-phase polarisation, 67 runs (44 atoms, 48 k-points, spin-polarised): 10 to 50 min each on 16 vCPUs (Intel Xeon), summing to 28 h.", "HSE06 single point (44 atoms, 8 k-points, spin-polarised): 1.7 h on 16 vCPUs (Intel Xeon).", "HSE06 DFPT permittivity and Born charges with their ground state, unfinished (44 atoms, 8 k-points, spin-polarised): 10 h on 32 vCPUs (Intel Xeon).", "PBEsol+U single point, 4 runs (44 atoms, spin-polarised): from 64 s (12 k-points) to 2.2 min (36 k-points) on 16 vCPUs (Intel Xeon), summing to 7.1 min.", "PBEsol+U search for the lowest filling of the orbitals (44 atoms, 4 k-points, spin-polarised, light settings): 3.4 min on 16 vCPUs (Intel Xeon).", "PBEsol+U single point with band energies, 6 runs (44 atoms, 36 k-points, spin-polarised): from 1.8 min (bands at 9 k-points) to 7.0 min (bands at 55 k-points) on 16 vCPUs (Intel Xeon), summing to 24 min.", "PBEsol+U DFPT permittivity and Born charges with their ground state (44 atoms, 16 k-points, 128-point k-mesh for the field's response in a reduced basis, spin-polarised): 23 min on 32 vCPUs (Intel Xeon).", "PBEsol+U relaxation (44 atoms, 12 k-points, spin-polarised, 9 steps): 9.3 min on 16 vCPUs (Intel Xeon).", "PBEsol+U DFPT Γ-point phonons, permittivity and Born charges with their ground state (44 atoms, 16 k-points, 128-point k-mesh for the field's response in a reduced basis, spin-polarised): 3.5 h on 32 vCPUs (Intel Xeon).", "Together these used 992 vCPU-hours."]}}